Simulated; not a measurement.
{"formula": "Na2Mn2USe6", "space_group": "C2/m", "property": "band gap", "method": {"name": "HSE06, without phonons or spin–orbit coupling", "program": "dft", "known_error": "In our tests HSE06 and r²SCAN disagreed on which magnets are half-metals, as on Co₂MnSi and Co₂FeSi, and we have no test of one spin's gap against measurement."}, "notes": ["HSE06 exaggerates a metal's splitting of the spins, and can make a half-metal of one that really has no such gap, or no moments.", "The calculation keeps the crystal's symmetry, so it could miss a gap that needs orbitals or charges to order, or atoms to pair.", "The remaining notes are on the crystal's structure and ground state.", "A partly filled 5f shell has several states in r²SCAN, and a calculation can end in one that is up to 0.1 eV per atom above the lowest, with another gap and another ranking of the magnetic orders.", "The ground state's moments on uranium are the spins alone, without the orbital moments that spin–orbit coupling brings. The real moments on uranium, and their order, may be quite different, or they may vanish.", "r²SCAN puts the filled 5f levels of uranium too high and the empty ones too low, which can close a gap, and then makes its magnetic order unreliable.", "r²SCAN+rVV10 can give a metal moments that are too large, or that the real one lacks, and can choose the wrong order."], "caution": "The crystal's structure or ground state is in some doubt; see the notes after the results.", "structure": {"cell": {"a": 6.748, "b": 11.331, "c": 7.373, "beta": 108.41}, "sites": [["Na", "4g", 0, 0.1616, 0], ["Mn", "4h", 0, 0.3305, 0.5], ["U", "2c", 0, 0, 0.5], ["Se", "4i", 0.2802, 0, 0.2891], ["Se", "8j", 0.2368, 0.1736, 0.7229]], "relaxed_in": "r²SCAN+rVV10", "starting_structure": "a calculated one from the Alexandria database"}, "values": {"band_gap_eV": 0.0, "gap_of_one_spin_eV": 2.94}, "ground_state": {"method": "r²SCAN+rVV10", "program": "dft", "energy_above_hull_meV_per_atom": 19, "band_gap_eV": 0.0, "band_gap_with_spin_orbit_eV": 0.0, "magnetic_order": "ferromagnetic", "kind_of_order_is_decided_in_this_method": false}, "notes_on_the_results": {"notes": ["The valence and conduction bands overlap, by at least 0.06 eV.", "It is a half-metal in HSE06: the minority spin has a gap of 2.94 eV, with the Fermi level about 1.0 eV above the gap's lower edge.", "In r²SCAN+rVV10 it is a half-metal too.", "The remaining notes are on the crystal's structure and ground state.", "The magnetic order is undecided, since the lowest states are too close to rank with confidence.", "The ground state's bands, in r²SCAN+rVV10, touch or overlap only slightly, and that functional can close a real gap."]}, "run_times": {"this_property": ["HSE06 single point with band energies, 2 runs (11 atoms, 63 k-points, bands at 12 k-points, spin-polarised): 12 to 25 min each on 16 vCPUs.", "PBEsol+U single point, 3 runs (11 atoms, 12 k-points, spin-polarised): 23 to 37 s each on 4 vCPUs (Intel Xeon), summing to 90 s.", "PBEsol+U search for the lowest filling of the orbitals (11 atoms, 12 k-points, spin-polarised, light settings): 4.3 min on 4 vCPUs (Intel Xeon).", "Together these used 10 vCPU-hours."]}}